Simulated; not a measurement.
{"formula": "Bi8S3", "space_group": "R-3m", "property": "orbital make-up of the electronic states", "method": {"name": "r²SCAN+rVV10, with Löwdin's projections of the states", "program": "our DFT code", "known_error": "In our tests on 61 crystals, our DFT code and VASP agreed within 0.05 eV on a centre and 1 point on a share nine times in ten, but another choice of orbitals often changes a share by 10 to 60% of itself, and typically moves a centre by 0.1 eV, or by 0.3 for an early metal's d and 0.7 for a metal's p."}, "notes": ["Our DFT code projects the states on free atoms' orbitals, made orthogonal by Löwdin's method, and our own script averages over energy, so counts and shares are approximate.", "A shell's centre is the mean energy of the middle 80% of its filled states, over all its element's atoms, and its marks are the means around their 10% and 90% points. Its count includes its share of the bonds, so a formally empty shell has one too.", "Energies are from the Fermi level, and states are counted down to −17 eV. A shell may have gaps between its marks, so its centre is a mean and needn't be a level. Weight in a distant band can pull a mark far out, and the centre too.", "Densities of states are of both spins, and are converged to about 5%, except beside narrow peaks and in dips. Those at the Fermi level are averaged over about 0.1 eV, so beside a steep edge they take in its tail.", "The rest of the states lies in shells that aren't named, such as most elements' outer s, or in no orbital, as between the atoms.", "These states are calculated without spin–orbit coupling, which would split Bi 6p."], "caution": "The crystal's structure or ground state is in some doubt; see the notes after the results.", "structure": {"cell": {"a": 4.306, "c": 63.286}, "sites": [["Bi", "6c", 0, 0, 0.084], ["Bi", "6c", 0, 0, 0.1801], ["Bi", "6c", 0, 0, 0.3596], ["Bi", "6c", 0, 0, 0.4443], ["S", "3a", 0, 0, 0], ["S", "6c", 0, 0, 0.2864]], "relaxed_in": "r²SCAN+rVV10", "starting_structure": "a calculated one, made by putting other elements into a structure from the Materials Project or the Crystallography Open Database and relaxing it with the learned potential PET-OMat"}, "values": {"filled_shells": {"Bi 6s": {"electrons_per_atom": 1.9, "centre_eV": -10.86, "lower_mark_eV": -13.1, "upper_mark_eV": -6.1}, "Bi 6p": {"electrons_per_atom": 2.9, "centre_eV": -2.92, "lower_mark_eV": null, "upper_mark_eV": -0.9}, "S 3p": {"electrons_per_atom": 4.6, "centre_eV": -3.62, "lower_mark_eV": -6.1, "upper_mark_eV": -1.9}}, "states_at_the_fermi_level_per_eV_per_atom": 0.06, "mean_states_per_eV_per_atom_in_ranges_from_the_fermi_level": {"−1.5 to 0 eV": 0.41, "−0.3 to 0 eV": 0.14, "0 to 0.3 eV": 0.19, "0 to 1.5 eV": 0.39}, "shares_at_the_fermi_level_percent": {"Bi 6p": 78, "S 3p": 9, "Bi 6s": 7, "the rest": 7}, "states_at_the_fermi_level_per_eV_per_atom_of_its_element": {"Bi 6s": 0.006, "Bi 6p": 0.065, "S 3p": 0.019}}, "ground_state": {"method": "r²SCAN+rVV10", "program": "our DFT code", "energy_above_hull_meV_per_atom": 37, "magnetic_order": "none"}, "notes_on_the_results": {"notes": ["Part of Bi 6p lies far down, among the s bands, which pull its lower mark down to −8.4 eV, so that isn't given as a value.", "Within 1.5 eV of the Fermi level the density of states, per eV and atom and averaged over about 0.1 eV, is highest (0.70) at the lower end of that range. Within 1.5 eV of the Fermi level it is lowest (0.050) at −0.05 eV.", "The remaining notes are on the crystal's structure and ground state.", "The ground state's bands, in r²SCAN+rVV10, touch or overlap only slightly, and that functional can close a real gap.", "Spin–orbit coupling takes the ground state's density of states at the Fermi level from 0.06 to 0.26 per eV per atom."]}, "run_times": {"this_property": ["Our DFT code, r²SCAN+rVV10 single point with density of states (11 atoms, 8×8×8 k-mesh, 18×18×18 k-mesh for the density of states): 53 s on 16 vCPUs (AMD EPYC)."]}}